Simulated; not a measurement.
{"formula": "Na2NpTe3", "space_group": "C2/m", "property": "magnetic ordering temperature, exchange couplings and magnons", "method": {"name": "r²SCAN+rVV10 fit to collinear orders' energies, with a classical Monte Carlo", "program": "The DFT code and UppASD 6.0.2", "known_error": "Our tests had too few crystals with such spins to give its error."}, "notes": ["These values belong to the calculated collinear order, which may well not be the real one, and another order would have others.", "The couplings are from the energies of collinear orders, with the relaxed crystal held. 16 runs were made, in cells of up to 24 atoms. The k-meshes have 30 to 60 points.", "The Curie–Weiss temperature is much rougher than an ordering temperature, and can have the wrong sign where couplings compete.", "With the same couplings, quantum spins S would have mean-field and Curie–Weiss temperatures (S + 1)/S times as large as these classical ones.", "The remaining notes are on the crystal's structure and ground state.", "A partly filled 5f shell has several states in r²SCAN, and a calculation can end in one that is up to 0.1 eV per atom above the lowest, with another gap and another ranking of the magnetic orders.", "The ground state's moments on neptunium are the spins alone, without the orbital moments that spin–orbit coupling brings. The real moments on neptunium, and their order, may be quite different, or they may vanish.", "With moments on an open 5f shell, the gap in r²SCAN+rVV10 was typically one to two thirds of HSE06's in our tests, both without spin–orbit coupling, which may narrow them.", "r²SCAN+rVV10 can choose the wrong magnetic order, or give one to a crystal that really has none."], "caution": "Some of these results are doubtful; see the notes after them.", "values": {"neel_temperature_K": null}, "structure": {"cell": {"a": 7.744, "b": 13.41, "c": 7.784, "beta": 109.37}, "sites": [["Na", "2a", 0, 0, 0], ["Na", "2d", 0, 0.5, 0.5], ["Na", "4g", 0, 0.3395, 0], ["Np", "4h", 0, 0.1674, 0.5], ["Te", "4i", 0.2292, 0, 0.7359], ["Te", "8j", 0.2457, 0.1751, 0.2636]], "relaxed_in": "r²SCAN+rVV10", "starting_structure": "a calculated one from the Alexandria database"}, "ground_state": {"method": "r²SCAN+rVV10", "program": "dft", "energy_above_hull_meV_per_atom": 10, "magnetic_order": "antiferromagnetic"}, "notes_on_the_results": {"notes": ["Because of the f moments of Np, none of the figures below is given as a value.", "They are fitted to E = −Σ J e·e over pairs of unit vectors, so a positive J favours parallel spins. There are 7 couplings, out to 8.9 Å, which take in those of longer bonds. Of the couplings, 2 are too small to tell from none, and taken as none. The fit misses the energies by 0.48 meV per spin, where those energies span 160 meV per spin. The spins are Np 3.0 μB, by the orders' net moments. Spin–orbit coupling is left out, and the functional describes the f moments of Np badly, so what follows may be far from the truth.", "The chief couplings in meV, each with the first atom's number of such neighbours and how their spins lie: Np–Np +34.3 (2 at 4.46 Å, half opposed), +1.2 (1 at 4.49 Å, opposed), −38.7 (2 at 7.74 Å, opposed), +6.1 (4 at 7.74 Å, half opposed), +63.3 (1 at 8.92 Å, parallel).", "All of one atom's couplings add up to: Np +139 meV. In such a sum each counts as positive where it favours this order. In the model, parallel spins lie 30 meV per spin above this order, with the structure held.", "Cooled in UppASD, the model ends in a spiral or canted state, 8.1 meV per spin below this order. That gain is 10.3% of the cooled state's energy. In that state the Np–Np pairs at 4.46 Å that are opposed in this order have a mean cosine of +0.35, and the Np–Np pairs at 7.74 Å that are opposed in this order have a mean cosine of −0.21.", "In a classical Monte Carlo (UppASD) the cooled state orders at 173 K, against 598 K in mean field. That state isn't the collinear order that was calculated. In one direction its order has next to no stiffness, since its layers or chains are hardly coupled or since couplings cancel, and a lone layer or chain of such spins never quite orders. So the Monte Carlo's figure is only an estimate: the temperature at which the order spreads across the finite sample that was simulated, or across one of its layers. Whether and where the real crystal orders would depend on its anisotropy and on quantum fluctuations, which are left out. The Curie–Weiss temperature is +310 K for these classical spins."]}, "run_times": {"this_property": ["r²SCAN+rVV10 single point, 16 runs (spin-polarised): from 21 s (12 atoms, 60 k-points) to 14 min (24 atoms, 36 k-points) on 16 vCPUs, summing to 55 min.", "UppASD, classical Heisenberg Monte Carlo temperature scan with the model's ground state (4 spins and 20 couplings per cell, supercells of some thousands of spins): 3.5 min on 16 vCPUs (AMD EPYC).", "Together these used 16 vCPU-hours."]}}